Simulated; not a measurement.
{"formula": "Ba2YInSe5", "space_group": "Cmc2_1", "property": "relaxed structure and ground state", "method": {"name": "optB86b-vdW", "program": "VASP 6.6.1", "in_general": "The crystal is relaxed with density functional theory in VASP, a plane-wave PAW code, using optB86b-vdW, a nonlocal van der Waals functional, with spin. DFT starts from a learned potential's guess (PET-MAD or PET-OMat) where that lies near the starting structure, and from the starting structure too where the guess goes far. A few collinear magnetic orders are tried wherever a moment survives, and the relaxation keeps the starting symmetry unless such an order lowers it. All this is at 0 K, for perfectly ordered crystals, without zero-point energy, spin–orbit coupling or a Hubbard U. VASP gives the energies, forces and stresses, and our own optimiser moves the atoms and the cell, with the stress corrected for the finite cutoff."}, "values": {"volume_Å3_per_atom": 29.52, "density_g_per_cm3": 5.46, "formation_energy_eV_per_atom": -1.706, "band_gap_eV": 1.03, "least_direct_gap_eV": 1.03, "magnetic_order": "none"}, "structure": {"cell": {"a": 4.27, "b": 18.75, "c": 13.272}, "sites": [["Ba", "4a", 0, 0.1176, 0], ["Ba", "4a", 0, 0.133, 0.3694], ["Y", "4a", 0, 0.211, 0.667], ["In", "4a", 0, 0.4501, 0.244], ["Se", "4a", 0, 0.0504, 0.6277], ["Se", "4a", 0, 0.2911, 0.0256], ["Se", "4a", 0, 0.3128, 0.3156], ["Se", "4a", 0, 0.3579, 0.6822], ["Se", "4a", 0, 0.4942, 0.919]], "relaxed_in": "optB86b-vdW", "starting_structure": "a measured one from the Crystallography Open Database", "before_relaxation": {"space_group": "Cmc2_1", "cell": {"a": 4.252, "b": 18.74, "c": 13.271}, "sites": [["Ba", "4a", 0, 0.1171, 0], ["Ba", "4a", 0, 0.1325, 0.3682], ["Y", "4a", 0, 0.211, 0.6635], ["In", "4a", 0, 0.4481, 0.2447], ["Se", "4a", 0, 0.0502, 0.6319], ["Se", "4a", 0, 0.291, 0.0235], ["Se", "4a", 0, 0.313, 0.3119], ["Se", "4a", 0, 0.357, 0.6816], ["Se", "4a", 0, 0.4951, 0.9156]]}}, "measured": ["Measured at 153 K: a = 4.252 Å, b = 18.740 Å and c = 13.271 Å (Yin et al., Inorganic Chemistry, 2012; COD 4329518). The relaxed volume is 0.5% larger. In the measured cell, the relaxed fractional coordinates put every atom within 0.07 Å of its measured place."], "notes_on_the_results": {"notes": ["Relaxed Ba₂YInSe₅: space group Cmc2_1, 18 atoms in the primitive cell, 29.52 Å³ per atom, 5.46 g/cm³", "Neighbours: Ba1 and Ba2 have 8 Se at 3.26 to 3.76 Å. Y has 6 Se at 2.76 to 3.06 Å [YSe₆ octahedron, uneven bonds, angles 83 to 97°]. In has 4 Se (1 at 2.55, 2 at 2.63 and 1 at 2.75 Å) [InSe₄, with angles of 94, 101, 108 and 122°]. Se1 has 2 In at 2.63 Å (108° apart), 1 Y at 3.06 Å and 2 Ba at 3.58 and 3.76 Å. Se2 has 2 Y at 2.84 Å (97° apart) and 3 Ba (1 at 3.27 and 2 at 3.30 Å). Se3 has 1 In at 2.75 Å, 2 Y at 2.94 Å and 3 Ba (1 at 3.44 and 2 at 3.50 Å). Se4 has 1 Y at 2.76 Å and 4 Ba (2 at 3.26 and 2 at 3.28 Å). Se5 has 1 In at 2.55 Å and 4 Ba (2 at 3.27 and 2 at 3.33 Å). The shortest Y–In distance is 3.84 Å.", "Formation energy: −1.706 eV per atom, from bcc Ba (space group Im-3m), hcp Y (space group P6_3/mmc), tetragonal In (space group I4/mmm) and trigonal Se (space group P3_121).", "Magnetism: no moments survive from a start with parallel spins.", "Band gap (optB86b-vdW): 1.03 eV, direct, at Γ."]}, "run_times": {"this_calculation": ["VASP, optB86b-vdW single point, 2 runs (18 atoms): 2.9 min (10 k-points, spin-polarised, light settings) and 8.6 min (81 k-points) on 32 vCPUs (AMD EPYC).", "The learned potential PET-OMat, finite-difference Hessian to precondition DFT's relaxation, 2 runs (18 atoms): 8 to 10 s each on 4 vCPUs (AMD EPYC).", "VASP, optB86b-vdW relaxation, 2 runs (18 atoms): 8.2 min (10 k-points, 6 steps) and 34 min (81 k-points, 9 steps) on 32 vCPUs (AMD EPYC).", "VASP, optB86b-vdW single point with band energies (18 atoms, 20 k-points, bands at 52 k-points): 5.3 min on 32 vCPUs (AMD EPYC).", "Together these used 32 vCPU-hours."]}}